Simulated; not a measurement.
{"formula": "Mn3Sn", "space_group": "Cmcm", "property": "relaxed structure and ground state", "method": {"name": "r²SCAN+D3", "program": "dft", "in_general": "The crystal is relaxed with density functional theory in a plane-wave PAW code, using r²SCAN+D3, with spin. That is r²SCAN, a meta-GGA functional, with the D3(BJ) correction for dispersion forces. DFT starts from a learned potential's guess (PET-MAD or PET-OMat) where that lies near the starting structure, and from the starting structure too where the guess goes far. A few collinear magnetic orders are tried wherever a moment survives, and the relaxation keeps the starting symmetry unless such an order lowers it. All this is at 0 K, for perfectly ordered crystals, without zero-point energy, spin–orbit coupling or a Hubbard U. D3 adds an attraction between pairs of atoms, whose strength goes by their elements and their numbers of neighbours. It is used with Becke–Johnson damping and without its three-body term. D4 has one, but its pair terms differ too, since they depend on charges and have other fitted numbers. In the binding between layers, chains or molecules, that difference outweighed the triples in about half of 38 crystals that we compared. For some elements the pairs' strength can change abruptly with the number of neighbours, which put steps of up to 75 meV per atom in the energies of their measured crystals as we scaled the cells. Such steps turned up with Cr, Mn, Fe, Co, Ni, Ge, Mo, Tc, Ru, Pd, In, Sn, W, Re, Tl and Pb, though seldom with some of them.", "caveats": ["Grey tin, the reference for Sn, really lies about 0.02 eV per atom below white tin, the metal (Mehl et al., arXiv:2010.07168), and r²SCAN makes that 0.13. So a metal's formation energy can be about 0.1 eV too high for each Sn atom, as our fit to measured intermetallics also finds, with a wide scatter. That changes its energy above competing phases only as far as elemental Sn is one of those competing phases.", "In our tests, without D3, r²SCAN made most magnetic metals' net moments too large, a few by over half. A weak moment can be several times too large, and even a large one may not be real.", "Real crystals have a little extra Mn on the Sn sites. This is the ideal Mn₃Sn."]}, "notes": ["Grey tin, the reference for Sn, really lies about 0.02 eV per atom below white tin, the metal (Mehl et al., arXiv:2010.07168), and r²SCAN makes that 0.13. So a metal's formation energy can be about 0.1 eV too high for each Sn atom, as our fit to measured intermetallics also finds, with a wide scatter. That changes its energy above competing phases only as far as elemental Sn is one of those competing phases.", "In our tests, without D3, r²SCAN made most magnetic metals' net moments too large, a few by over half. A weak moment can be several times too large, and even a large one may not be real.", "The dispersion term of r²SCAN+D3 can change abruptly with an atom's number of neighbours. As we scaled measured crystals' cells, this put steps of up to 75 meV per atom in the energies of some with Mn, and of up to 6 meV per atom in the energies of some with Sn. We didn't check this crystal or its elements' references for such a step. One could make its cell and energy wrong."], "caution": "Some of these results are doubtful; see the notes after them.", "structure": {"cell": {"a": 5.704, "b": 9.835, "c": 4.638}, "sites": [["Mn", "4c", 0, 0.1491, 0.25], ["Mn", "8g", 0.2484, 0.9129, 0.25], ["Sn", "4c", 0, 0.6687, 0.25]], "relaxed_in": "r²SCAN+D3", "starting_structure": "a measured one from the Crystallography Open Database", "before_relaxation": {"space_group": "P6_3/mmc", "cell": {"a": 5.67, "c": 4.53}, "sites": [["Mn", "6h", 0.833, 0.666, 0.25], ["Sn", "2c", "1/3", "2/3", 0.25]]}}, "values": {"volume_Å3_per_atom": 16.26, "density_g_per_cm3": 7.24, "formation_energy_eV_per_atom": -0.057, "band_gap_eV": 0.0, "magnetic_order": "antiferromagnetic", "net_spin_moment_μB_per_formula_unit": 0.0, "largest_atomic_spin_moment_μB": 3.79}, "measured": ["Measured at an unlisted temperature, in space group P6_3/mmc: a = 5.670 Å and c = 4.530 Å (Transactions of the Metallurgical Society of AIME 242, 1661, 1968; COD 1522909). The relaxed volume is 3.1% larger. The relaxed crystal is less symmetric than the measured one: its cell's shape differs by strains of up to 1.3%, and its atoms are displaced by up to 0.18 Å."], "notes_on_the_results": {"notes": ["Relaxed Mn₃Sn: space group Cmcm, 8 atoms in the primitive cell, 16.26 Å³ per atom, 7.24 g/cm³", "The crystal began in space group P6_3/mmc with 8 atoms in the primitive cell, and lost some of that symmetry.", "Neighbours: Mn1 has 8 Mn (2 at 2.72, 4 at 2.79 and 2 at 2.96 Å) and 4 Sn (2 at 2.86 and 2 at 2.93 Å) [anticuboctahedron]. Mn2 has 8 Mn at 2.72 to 2.96 Å and 4 Sn (1 at 2.79, 2 at 2.84 and 1 at 2.90 Å) [anticuboctahedron]. Sn has 12 Mn at 2.79 to 2.93 Å [anticuboctahedron].", "DFT ends in this structure both from the starting structure and from a learned potential's guess.", "Formation energy: −0.057 eV per atom, from antiferromagnetic δ-Mn (space group Im-3m, not its usual form) and grey Sn (space group Fd-3m).", "Magnetism: undecided, since the lowest states are too close to rank with confidence. One has a net moment of 3.7 μB per formula unit, and the results here are for another, which is antiferromagnetic, with no net moment. Spins are opposed in all of the Mn1–Mn2 pairs at 2.72 Å and in all at 2.79 Å. The moments within atomic spheres, whose radii are about 0.4 of each atom's shortest bond and so grow with it, are Mn1 ±3.79, Mn2 ±3.75 μB.", "This is the lowest state found from 13 collinear starts. On the structure relaxed from parallel spins, rougher runs with fewer k-points give the states these energies in meV per Mn, by the share of Mn–Mn pairs that are opposed: 2/3 at 2.80 Å, 2/3 at 2.92 Å and none at 3.96 Å, −22; none at 2.80 Å, 2/3 at 2.92 Å and none at 3.96 Å, −22; this order (2/3 at 2.80 Å, none at 2.92 Å and none at 3.96 Å), −16.4; 2/3 at 2.80 Å, 2/3 at 2.92 Å and 1/3 at 3.96 Å, −1.8; parallel, 0. With each relaxed and with the full k-points, this state lies 28 meV per Mn below parallel spins. The order that is lowest in the list ends 1.8 meV per Mn above this one. The list leaves out further states, from +6.0 up.", "By our own fit to the orders' energies, the couplings compete. So a non-collinear order, which this search leaves out, is likely to be lower.", "Band gap (r²SCAN+D3): none, so it is a metal. The density of states at the Fermi level, averaged over about 0.1 eV, is 0.95 per eV per atom."]}, "run_times": {"this_calculation": ["r²SCAN+D3 single point, 11 runs (spin-polarised): from 30 s (8 atoms, 80 k-points) to 3.4 min (8 atoms, 150 k-points) on 4 vCPUs (Intel Xeon), summing to 18 min.", "r²SCAN+D3 single point, 10 runs (spin-polarised): from 15 s (16 atoms, 144 k-points, light settings) to 93 s (16 atoms, 550 k-points) on 16 vCPUs (Intel Xeon), summing to 7.2 min.", "r²SCAN+D3 relaxation, 5 runs (spin-polarised): from 45 s (8 atoms, 392 k-points, 3 steps) to 6.7 min (16 atoms, 150 k-points, 7 steps) on 16 vCPUs (Intel Xeon), summing to 11 min.", "r²SCAN+D3 relaxation (8 atoms, 150 k-points, spin-polarised, 4 steps): 49 s on 4 vCPUs (Intel Xeon).", "r²SCAN+D3 single point with band energies (16 atoms, 550 k-points, bands at 177 k-points, spin-polarised): 4.9 min on 16 vCPUs (Intel Xeon).", "s-dftd3, D3 dispersion energies at several volumes (16 atoms): 1 s on 4 vCPUs (AMD EPYC).", "Together these used 7.4 vCPU-hours."]}}